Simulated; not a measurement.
{"material": "amorphous Zr₆₁Si₃₉", "nominal_atomic_percent": {"Si": 39.0, "Zr": 61.0}, "how_its_cells_were_made": "The learned potential PET-MAD-S 1.6 cooled 6 melts of about 100 atoms (starting temperature 2300 to 2700 K) at 26 to 30 K/ps, with its pressure corrected to DFT's, to 45% of their starting temperature, and then to 300 K in a few ps. VASP, in r²SCAN at one k-point, without spin, then relaxed each glass's atoms and volume at 0 K. So fast a quench leaves more disorder than a real glass has, and the composition may really crystallise or unmix.", "cells": 6, "density": {"method": "The volume that VASP's r²SCAN gave after the learned potential's quench.", "known_error": "Against 31 measured amorphous metals it was 3% high on average, and its root-mean-square error in a change was 9%.", "g_per_cm3": 5.67}, "resistivity": {"method": "Calculated by the Kubo–Greenwood formula, in r²SCAN without spin, by our plane-wave PAW DFT code, at 500 eV on a shifted 3×3×3 mesh. The formula's delta function is broadened to a half-width of 0.1 eV at 1/e of its height. The cells' conductivities are averaged over the axes and then over the cells. The structure is VASP's relaxed one, with no thermal motion, so the temperature enters only by the Fermi function. Spin–orbit coupling, localisation beyond the cell, and a real sample's impurities, voids and surfaces are left out.", "known_error": "It narrowly missed our bar on 93 measured amorphous metals with under 40% of Mn, Fe and Co. It was about 10% low on average, and the root-mean-square error of the logarithm was 26% (32% among films), against 53% for one constant. By a split made afterwards, the 71 that are based on transition metals give 21% against 28%, with 83% of clearly different pairs in the right order, where our bar is 85%. All ten that measure over 300 µΩ cm came out at 0.4 to 0.7 of that. Only one of the 93 held nitrogen, and none was a boride or phosphide of an early transition metal.", "numerical_tests": "In tests on other cells, a 4×4×4 mesh moved seven resistivities by −2 to +7%. In PBEsol, 200 atoms moved three glasses' by about 1%, and raised a better conductor's by 19%. Our own sum on VASP's matrix elements agreed within 3% in three cells, in r²SCAN and PBEsol.", "cautions": ["Some of these results are doubtful; see the notes after them."], "at_300_k_microohm_cm": 214.0, "its_standard_error_over_the_cells": 3.0, "by_cell_microohm_cm": {"1": 225.0, "2": 208.0, "3": 205.0, "4": 212.0, "5": 219.0, "6": 218.0}, "at_other_broadenings_microohm_cm": {"0.05 eV": 220.0, "0.2 eV": 212.0, "0.4 eV": 204.0}, "notes_on_the_results": {"cautions": ["In cell 5, the program found no broadening at which the conductivity is level at 300 K.", "The ten checked alloys that were calculated at over 200 µΩ cm came out at 0.5 to 1.4 of their measured values, and mostly too low."]}}, "thermal_conductivity": {"method": "The electrons' part is from the same Kubo–Greenwood sums, in r²SCAN without spin, by our plane-wave PAW DFT code. The vibrations' part is by the harmonic theory of Allen and Feldman, in r²SCAN without spin, by our plane-wave PAW DFT code. That relaxed the atoms of cells 1 and 2 again, and found the force constants by perturbation theory, at 500 eV and Γ with the levels smeared by 0.2 eV. They were interpolated to 4×4×4 wavevectors, and the theory's delta function was given a standard deviation of 0.59 meV. The structure is frozen at every temperature. Anharmonicity and the long free paths of sound waves are left out.", "known_error": "It failed our check on 17 totals from laboratories, with a root-mean-square error of the logarithm of 44%, against 42% for a guess from one resistivity for all. Without one paper's three Fe–Sn films, whose values are indirect, those are 27 and 39%. By a split made afterwards, the seven non-magnetic ones, all bulk glasses of Zr or Pd, give 9 and 15%, but are too few to judge by. The electrons' part has the resistivity's error. In five non-magnetic glasses the vibrations' part was 0.4 to 0.8 of what the measured total leaves after the Wiedemann–Franz law. Only room temperature was compared.", "total_at_300_k_w_per_m_k": 3.92, "electrons_part_at_300_k_w_per_m_k": 3.41, "their_lorenz_number_v2_per_k2": 2.44e-08, "vibrations_part_at_300_k_w_per_m_k": 0.5, "total_by_temperature_w_per_m_k": {"100 K": 1.54, "150 K": 2.17, "200 K": 2.76, "250 K": 3.34, "300 K": 3.92, "400 K": 5.07, "500 K": 6.23, "600 K": 7.4}}, "thermopower": {"method": "The same Kubo–Greenwood sums, in r²SCAN without spin, by our plane-wave PAW DFT code.", "known_error": "It isn't converged in the mesh or the broadening, and halving or doubling that flipped its sign in about a third of 270 alloys. In three papers' nine glasses, eight of them based on Ca or Ga, its sign was right, and its root-mean-square error was 4 µV/K, against 6 for guessing zero. It didn't follow their changes with composition.", "at_300_k_microvolt_per_k": 0.1, "its_standard_error_over_the_cells": 1.0, "at_other_broadenings_microvolt_per_k": {"0.05 eV": 0.9, "0.2 eV": 0.3}}, "density_of_states": {"method": "Our sums over the same levels, in r²SCAN without spin, by our plane-wave PAW DFT code, each broadened by exp(−x²/s²) with s = 0.15 eV, and counting both spins.", "known_error": "It wasn't checked against measurements. A measured Sommerfeld coefficient is larger than the bare one, by the electrons' coupling to vibrations and spins.", "at_the_fermi_level_per_ev_and_atom": 0.64, "bare_sommerfeld_coefficient_mj_per_k2_and_mole_of_atoms": 1.5, "by_depth_below_the_fermi_level_per_ev_and_atom": {"0.5 eV": 0.82, "1 eV": 0.85, "1.5 eV": 0.67, "2 eV": 0.73, "2.5 eV": 0.84, "3 eV": 0.69, "3.5 eV": 0.5, "4 eV": 0.44, "4.5 eV": 0.41, "5 eV": 0.2, "5.5 eV": 0.0, "6 eV": 0.0, "6.5 eV": 0.12, "7 eV": 0.19, "7.5 eV": 0.12, "8 eV": 0.33}}, "thermodynamics": {"method": "Our harmonic sums over the modes of cells 1 and 2, in r²SCAN without spin, by our plane-wave PAW DFT code, at constant volume and with no part for electrons or spins.", "known_error": "They weren't checked against measurements. They leave out anharmonicity, expansion, the glass transition and the configurational entropy.", "heat_capacity_j_per_g_k": {"100 K": 0.202, "150 K": 0.27, "200 K": 0.307, "250 K": 0.328, "300 K": 0.341, "400 K": 0.355, "500 K": 0.362, "600 K": 0.365}, "vibrational_entropy_at_300_k_j_per_k_and_mole_of_atoms": 29.8, "zero_point_energy_mev_per_atom": 38.1}, "run_times": ["r²SCAN ground state and Kubo–Greenwood sums in our DFT code, 6 runs (100 atoms): 195 to 231 s each on 16 vCPUs (AMD EPYC).", "r²SCAN relaxation, perturbation theory and Allen–Feldman sums in our DFT code, 2 runs (100 atoms): 633 to 2,093 s each on 16 vCPUs (AMD EPYC)."]}